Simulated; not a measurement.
{"formula": "CrIrPt2", "space_group": "P4/mmm", "property": "Bader charges", "method": {"name": "r²SCAN, with Bader's analysis of the density", "program": "our DFT code", "known_error": "In our tests on over 100 crystals, our DFT code's and VASP's mean charges of an element differed by 0.01 e in the median, and by about 0.3 e at most, in perchlorates, where our DFT code's match a calculation with all the electrons."}, "notes": ["A Bader charge is not an oxidation state: in a salt it's usually smaller, and in an alloy it also counts how the atoms share the space.", "Our own script averages the atoms' charges, and gives any maximum of the density on a bond between two like atoms of a non-metal or metalloid to those atoms.", "Electrons between the atoms, as in an electride, count as an atom's unless the density has a maximum there.", "The values leave out spin–orbit coupling.", "The remaining notes are on the crystal's structure and ground state.", "r²SCAN puts the magnetic metals Cr, Fe and Co too low in energy beside many of their compounds, so one that has been made can seem unstable, most of all where that element is among its competing phases.", "r²SCAN can give a metal moments that are too large, or that the real one lacks, and can choose the wrong order."], "structure": {"cell": {"a": 3.851, "c": 3.887}, "sites": [["Cr", "1a", 0, 0, 0], ["Ir", "1c", 0.5, 0.5, 0], ["Pt", "2e", 0, 0.5, 0.5]], "relaxed_in": "r²SCAN", "starting_structure": "a calculated one from the Alexandria database"}, "values": {"mean_charges_e": {"Cr": 1.18, "Ir": -0.3, "Pt": -0.44}, "mean_basin_volumes_Å3": {"Cr": 9.2, "Ir": 16.1, "Pt": 16.2}}, "ground_state": {"method": "r²SCAN", "program": "our DFT code", "energy_above_hull_meV_per_atom": 67, "magnetic_order": "ferromagnetic"}, "run_times": {"this_property": ["Our DFT code, r²SCAN single point with Bader charges (4 atoms, 3,456 k-points, spin-polarised): 90 s on 4 vCPUs (AMD EPYC)."]}}